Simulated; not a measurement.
{"formula": "La2Rh3Pt", "space_group": "R-3m", "property": "optical response and colour of a metal", "method": {"name": "r²SCAN", "program": "dft", "known_error": "In our tests on 21 metals, its reflectance near 633 nm missed the measured one by 4 percentage points in the median, but by 19 to 28 in copper, TiN and AuAl₂, and in an earlier test by 38 in VN."}, "notes": ["The spectrum is that of independent particles, without local fields or spin–orbit coupling. The free electrons' damping isn't calculated, but taken as 0.1 eV. The transitions between bands are smeared by 0.1 eV, and their lifetimes, which would smooth peaks and dips, are left out.", "A reflectance is a flat surface's at normal incidence, and the colour is that of its mirror reflection in daylight. They and ε are means over polarisations. The film is free-standing and has that mean ε, and the sunlight is AM1.5G. The sphere is far smaller than the wavelength, and a value for a range is a mean over photon energy. The dip is the lowest clear local minimum from 390 to 750 nm, and its place is only rough.", "r²SCAN misplaces the f levels of La, so the transitions from or to them are unreliable.", "The lowest plasmon is taken as the first energy at which ε₁ rises through zero with an ε₂ under 2, or under 5 if that zero is sharp. The strongest peak of energy loss can lie far higher. Over 8 eV ε₁ often grazes zero, so the plasmon can be many eV wide, and another zero could have counted. Its energy hasn't been tested against measurement."], "values": {"unscreened_plasma_energy_of_free_electrons_eV": 3.47, "polarisation_of_plasmon_and_onset": "none, as they are those of the mean ε", "lowest_plasmon_eV": 10.6, "interband_onset_eV": null, "reflectance_percent": {"450 nm": 52, "550 nm": 58, "633 nm": 65, "650 nm": 66}, "permittivity_at_633_nm": {"ε1": -8.6, "ε2": 26}, "dip_in_reflectance": {"wavelength_nm": 470, "reflectance_percent": 52}, "interband_ε2": {"0.5 eV": 53, "0.75 eV": 52, "1 eV": 39, "1.25 eV": 40, "1.5 eV": 46, "2 eV": 25, "3 eV": 18, "5 eV": 8.6}, "plasmonic_quality_−ε1/ε2_at_633_nm": 0.32, "colour_CIELAB": {"L*": 81, "a*": 4, "b*": 7, "C*": 7}, "sunlight_absorbed_by_an_opaque_piece_percent": 39, "daylight_through_a_10_nm_film_percent": 21, "width_of_hyperbolic_range_eV": 0.0, "absorption_of_a_small_sphere_in_water_um2_per_um3": {"400 to 700 nm": 13, "700 to 1350 nm": 3.1}, "mean_interband_ε2_from_800_to_2500_nm": 45}, "structure": {"cell": {"a": 5.46, "c": 13.219}, "sites": [["La", "6c", 0, 0, 0.3755], ["Rh", "9d", 0.5, 0, 0.5], ["Pt", "3a", 0, 0, 0]], "relaxed_in": "r²SCAN", "starting_structure": "a calculated one from the Alexandria database"}, "ground_state": {"method": "r²SCAN", "program": "dft", "energy_above_hull_meV_per_atom": 0, "magnetic_order": "none"}, "notes_on_the_results": {"notes": ["The free electrons' plasma energy is 3.47 eV (3.4 across c and 3.5 along c). The mean ε₁ first rises through zero at 0.54 eV, but with an ε₂ of 59 that is too damped to count as a plasmon. The lowest zero that is sharp, or has little loss, is the plasmon at 10.60 eV.", "The mean ε₂ of the transitions between bands is already over 1 at 0.3 eV, the lowest energy that is looked at, so no onset is given. A clear window, in which it stays under 1 just above the plasmon, is looked for only where the plasmon lies under 5 eV.", "The absorption of a small sphere of it in water has no strong, clear peak between 0.5 and 5 eV, but rises to 61 μm² per μm³ by 5 eV. The sphere's plasmon needs ε₁ near −3.5 and a small ε₂.", "From 2.83 eV to 3.29 eV, ε₁ is negative for one polarisation and positive for another, and that is the widest of several such stretches. But to count as hyperbolic it has to be larger in size than ε₂ in both, and no such range is 0.05 eV wide. Within that stretch it comes nearest at 3.12 eV, where ε is 0.60 + 17i across c and −2.5 + 20i along c."]}, "run_times": {"this_property": ["r²SCAN single point with independent-particle optics (6 atoms, 8×8×8 k-mesh, 125 bands, k·p interpolation between the k-points): 77 s on 4 vCPUs (AMD EPYC)."]}}